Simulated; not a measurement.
{"title": "On amorphous Al₂O₃ with 7.2 F per nm², one Al atom takes 1 Me₂amd in exchange for the surface's halide", "sort": "ligand exchange", "process": "A model of a step in thermal atomic layer etching. Materials and reagents are varied systematically, so this pair needn't be a known or workable etch.", "surface": "amorphous Al₂O₃ with 7.2 F per nm². The reacting atom is one of the top Al atoms, chosen for its bonds to F. It starts with 2 O and 2 F as neighbours, of which 1 F is terminal.", "notation": "Each energy is that of its equation's right side less the left, so it's negative where energy is released. What isn't in square brackets is a gas. Me₂amd is N,N'-dimethylacetamidinate.", "series": [{"series": "On fluorides and fluorinated surfaces, a metal atom takes 1 Me₂amd in exchange for the surface's halide", "what_changes": "the surface", "here": "amorphous Al₂O₃ with 7.2 F per nm²"}, {"series": "On surfaces of Al₂O₃ that end in a halide, a metal atom takes 1 Me₂amd in exchange for the surface's halide", "what_changes": "the face or the site", "here": "amorphous Al₂O₃ with 7.2 F per nm²"}, {"series": "On amorphous Al₂O₃ with 7.2 F per nm², one Al atom takes 1 of an anionic ligand in exchange for the surface's halide", "what_changes": "the ligand", "here": "Me₂amd"}, {"series": "On amorphous Al₂O₃ with 7.2 F per nm², one Al atom takes one Me₂amd after another", "what_changes": "their number", "here": 1}], "method": {"slab": "The slab was cut from a glass that the learned potential PET-MAD-S 1.6 quenched from the melt, and that r²SCAN+rVV10 relaxed to zero stress. Its lower part is held, and carries three split water molecules. That potential placed the water, and annealed the slab, and r²SCAN+rVV10 then chose among several forms. The top's F atoms took the places of the hydroxyls from four split water molecules. A search with that potential then led to a lower form of its top, which DFT confirmed and relaxed. For this record DFT relaxed all but the 52 held atoms of the slab's 103 (Al₃₆H₆O₅₃F₈), in a periodic cell of 10.36 by 10.70 Å at 90° (1.11 nm²) that is 30 Å high.", "dft": "Plane-wave PAW DFT in our DFT code, with a cutoff of 570 eV (around which the plane waves fade out), the Γ point alone, Gaussian smearing of 0.02 eV and a dipole correction. Each gas is one molecule in a box, at the same cutoff. Structures were converged on r²SCAN+rVV10's own forces, to 0.03 eV/Å unless a doubt says otherwise, by our optimiser, in which a learned potential only chooses the next point. Each energy is then a single point with a search for lower electronic states, magnetic ones included. The values in HSE06-D3(BJ), rev-vdW-DF2, RPBE and ωB97M-V are such single points on r²SCAN+rVV10's structures, and not those methods' own minima or saddles. RPBE has no dispersion term, so can put a state that dispersion binds, as it does a large adsorbed molecule, far too high.", "search": "Each changed surface was searched with the potential PET-MAD-S 1.6, learned from r²SCAN without spin, with D3(BJ) added, in 144 to 576 relaxations from random starts, short hot dynamics, ligands placed anew and hops of anions. Only forms in which every ligand is whole and bonded to the reacting atom, and no other metal atom has moved by over 1.6 Å, were counted. Those counts include a deeper search, from new starts and with more moves of anions, for the surface without its Al atom and 3 F. More starts were then made from these states' forms and their relatives' (with other ligands, or more or fewer, on this slab or a like one), and most were first relaxed and ranked with a second learned potential. Such a start led DFT to the given form of [the surface with 1 Me₂amd on its Al atom and 1 F fewer]. This record's counts and times leave out that ranking, and the starts that weren't kept. Molecules' shapes and spins were searched with the learned potential OrbMol-v2. DFT relaxed the lowest one or few of each, and its own lowest is given. A lower form may exist."}, "known_errors": ["This sort missed our check against the temperatures at which chlorosilanes and TiCl₄ begin to etch fluoride powders, which tests only an order. Over 17 cases, the energy of an atom's whole removal from one flat face in r²SCAN+rVV10 put 28 of 38 like pairs (74%) in the measured order, where the mark was 75% and chance gives 50%. Those cases rest on seven slabs, and no other ligand or sort of surface was tested.", "A search with twice the effort and another seed led DFT to a form of one of the changed surfaces over 0.1 eV lower in 11 of 46 repeated cases (by up to 1.33 eV). Those repeats were made without any deeper search. On halides, slabs with 1.5 to 2.1 times the atoms changed 12 cases' energies by 0.076 eV on average (2.1% of their mean size), and by at most 0.22. VASP, on the same structures and where it found the same total moments, changed 26 cases' energies by 0.035 eV on average (1.3% of their mean size), and by at most 0.18. A finer k-mesh changed 24 cases' energies by 0.007 eV on average (0.2% of their mean size), and by at most 0.08.", "With two or more ligands on the atom, one search alone can miss a far lower form. ", "Molecules and crystals passed our check of the changes between like cases, against measured or tabulated enthalpies, which include the vibrations that these energies lack. r²SCAN+rVV10's mean errors, with their shares of the enthalpies' mean size, were 0.17 eV (5%) for 19 sublimations of halides, 0.10 eV (9%) for 13 gaseous dimers and adducts, 0.31 eV (33%) for 9 gas reactions that each exchange two to four F for Cl (half of it from InF₃ alone) and 0.33 eV (35%) for 4 reactions that form gaseous acetylacetonates. In the first two groups its values mostly lie above the enthalpies. On r²SCAN+rVV10's structures the four shares were 4, 8, 50 and 52% in HSE06-D3(BJ); 11, 10, 39 and 46% in rev-vdW-DF2; 43, 42, 41 and 53% in RPBE; 4, 5, 35 and 24% in ωB97M-V.", "Energies are electronic ones, extrapolated to no smearing, with no zero-point, thermal or entropy terms and no spin–orbit coupling. They hold for this slab and coverage, and the slab's size wasn't varied for this case.", "These are differences between minima. No barrier was calculated, nor any decomposition of the ligands, and each gas is the one written molecule, though some would condense or form larger ones."], "doubts": ["This is one patch of 1.1 nm² of one glass, whose sites differ from each other and from other patches'."], "values": [{"quantity": "energy to take up the last ligand from its acid", "definition": "[the starting surface] + H(Me₂amd) → [the surface with 1 Me₂amd on its Al atom and 1 F fewer] + HF", "eV": {"r²SCAN+rVV10": -0.51, "HSE06-D3(BJ)": -0.53, "rev-vdW-DF2": -0.57, "RPBE": -0.01, "ωB97M-V": -0.67}, "agreement": "The 4 methods with dispersion agree on the sign, and span 0.16 eV, or 31% of r²SCAN+rVV10's value."}, {"quantity": "energy for the atom to leave with its ligands", "definition": "[the surface with 1 Me₂amd on its Al atom and 1 F fewer] → [the surface without its Al atom and 3 F] + AlF₂(Me₂amd)", "eV": {"r²SCAN+rVV10": 3.41, "HSE06-D3(BJ)": 3.27, "rev-vdW-DF2": 2.98, "RPBE": 1.51, "ωB97M-V": 3.43}, "agreement": "The 4 methods with dispersion agree on the sign, and span 0.45 eV, or 13% of r²SCAN+rVV10's value. RPBE, without dispersion, has the same sign as r²SCAN+rVV10."}, {"quantity": "energy for the atom to leave as its plain halide", "definition": "[the starting surface] → [the surface without its Al atom and 3 F] + AlF₃", "eV": {"r²SCAN+rVV10": 3.32, "HSE06-D3(BJ)": 3.21, "rev-vdW-DF2": 2.76, "RPBE": 1.75, "ωB97M-V": 3.16}, "agreement": "The 4 methods with dispersion agree on the sign, and span 0.56 eV, or 17% of r²SCAN+rVV10's value. RPBE, without dispersion, has the same sign as r²SCAN+rVV10."}, {"quantity": "energy of the whole removal from this site", "definition": "[the starting surface] + H(Me₂amd) → [the surface without its Al atom and 3 F] + AlF₂(Me₂amd) + HF", "eV": {"r²SCAN+rVV10": 2.91, "HSE06-D3(BJ)": 2.73, "rev-vdW-DF2": 2.4, "RPBE": 1.5, "ωB97M-V": 2.76}, "agreement": "The 4 methods with dispersion agree on the sign, and span 0.51 eV, or 18% of r²SCAN+rVV10's value. RPBE, without dispersion, has the same sign as r²SCAN+rVV10."}], "notes": ["With 1 Me₂amd, the Al atom has moved 2.7 Å from its site."], "states": {"about": "All of these are r²SCAN+rVV10's, unless a key names another method. An atom's number is its place in the cell, and a bonded neighbour is any atom within about 1.3 times the sum of the covalent radii. A slab's gap and edges are those of the whole thin slab at its k-points, surface states and underside included, so they aren't the material's own. Where a molecule has no bound empty level, its LUMO is a state of its box. The dipole is the whole cell's, and is positive where its positive end is on top. Numbers differ from state to state. Positions are those of the reacting atom, its ligands and their bonded neighbours, or of the atoms around a vacancy, with the vacuum along +z.", "each": [{"state": "the starting surface", "formula": "Al₃₆H₆O₅₃F₈", "bonded_neighbours_Å": {"Al84": "F101 1.64, F100 1.75, O86 1.78, O87 1.80"}, "bonds_that_tie_it_to_the_surface_Å": {"Al84": [1.75, 1.78, 1.8]}, "bader_charges_e": {"Al84": 2.6}, "gap_eV": {"r²SCAN+rVV10": 4.63, "HSE06-D3(BJ)": 5.66}, "band_edges_from_the_vacuum_eV": {"r²SCAN+rVV10": {"highest_filled": -8.27, "lowest_empty": -3.63}, "HSE06-D3(BJ)": {"highest_filled": -9.13, "lowest_empty": -3.47}}, "dipole_e_Å": -1.2, "positions_Å": "Al84 7.92 0.13 15.73; O86 7.71 1.89 15.75; O87 6.61 -0.63 14.77; F100 9.49 0.29 14.96; F101 8.12 -0.68 17.14"}, {"state": "the surface with 1 Me₂amd on its Al atom and 1 F fewer", "formula": "Al₃₆C₄H₁₅N₂O₅₃F₇", "other_starts_relaxed_by_dft_lie_higher_by_eV": [0.25, 0.34, 0.43, 0.49], "bonded_neighbours_Å": {"Al84": "F100 1.67, F102 1.77, O87 1.78, N103 1.87"}, "bonds_that_tie_it_to_the_surface_Å": {"Al84": [1.77, 1.78]}, "ligands'_bonds_to_metal_atoms_Å": ["Me₂amd: N103–Al84 1.87, N107–Al89 1.91"], "rise_from_its_starting_place_Å": 0.61, "bader_charges_e": {"Al84": 2.59, "N103": -1.47, "N107": -1.44, "sum over the ligands": -0.78}, "gap_eV": {"r²SCAN+rVV10": 3.75, "HSE06-D3(BJ)": 4.57}, "band_edges_from_the_vacuum_eV": {"r²SCAN+rVV10": {"highest_filled": -5.98, "lowest_empty": -2.23}, "HSE06-D3(BJ)": {"highest_filled": -6.6, "lowest_empty": -2.02}}, "dipole_e_Å": -0.32, "positions_Å": "Al84 5.90 -1.60 16.34; O87 6.43 -0.95 14.77; Al89 7.54 -4.98 15.59; F100 5.52 -0.18 17.14; F102 4.28 -2.26 16.11; N103 7.09 -2.41 17.54; C104 7.88 -1.33 18.19; C105 7.16 -3.63 18.10; C106 7.50 -3.75 19.56; N107 6.96 -4.73 17.39; C108 6.80 -6.01 18.10; H109 8.85 -1.71 18.51; H110 7.35 -0.87 19.03; H111 8.07 -0.54 17.45; H112 6.77 -4.41 20.04; H113 7.49 -2.79 20.07; H114 8.48 -4.22 19.69; H115 6.52 -6.77 17.37; H116 7.72 -6.33 18.59; H117 6.00 -5.96 18.84"}, {"state": "H(Me₂amd)", "formula": "C₄H₁₀N₂", "other_starts_relaxed_by_dft_lie_higher_by_eV": [0.05], "bonded_neighbours_Å": {"H1": "N2 1.00"}, "bader_charges_e": {"H1": 0.39, "N6": -1.24}}, {"state": "HF", "formula": "HF", "bonded_neighbours_Å": {"H1": "F2 0.92"}, "bader_charges_e": {"H1": 0.72, "F2": -0.72}}, {"state": "the surface without its Al atom and 3 F", "formula": "Al₃₅H₆O₅₃F₅", "other_starts_relaxed_by_dft_lie_higher_by_eV": [0.28, 0.71], "bonded_neighbours_Å": {"O84": "Al82 1.69, Al75 1.70", "Al82": "O74 1.68, O84 1.69, O53 1.78, O85 1.92", "Al72": "O74 1.68, O78 1.76, O70 1.80, O59 1.88", "O85": "Al60 1.76, Al51 1.79, Al82 1.92", "Al63": "O77 1.72, O52 1.79, O66 1.80, O48 1.81", "Al60": "O67 1.76, O85 1.76, O47 1.77, O48 1.79", "Al62": "O80 1.75, O67 1.79, O53 1.79, O69 1.83", "Al51": "O85 1.79, O38 1.80, O64 1.82, O59 1.85"}, "gap_eV": {"r²SCAN+rVV10": 4.07, "HSE06-D3(BJ)": 5.1}, "dipole_e_Å": -1.22, "positions_Å": "Al51 5.98 -0.50 11.75; Al60 8.16 1.92 12.06; Al62 6.11 3.45 13.72; Al63 11.06 1.40 13.57; Al72 7.09 -2.19 13.90; Al82 6.81 0.66 14.44; O84 8.17 1.27 15.23; O85 7.17 0.56 12.56"}, {"state": "AlF₂(Me₂amd)", "formula": "AlC₄H₉N₂F₂", "bonded_neighbours_Å": {"Al1": "F3 1.65, F2 1.65, N4 1.90, N8 1.90, C6 2.30"}, "bader_charges_e": {"Al1": 2.57, "F2": -0.89, "F3": -0.89, "N4": -1.47, "N8": -1.47}, "homo_lumo_gap_eV": {"r²SCAN+rVV10": 4.55, "HSE06-D3(BJ)": 5.52}, "positions_Å": "Al1 9.97 9.47 9.95; F2 11.59 9.46 9.61; F3 9.60 9.44 11.56; N4 8.90 10.60 8.87; C5 8.53 11.95 8.50; C6 8.36 9.52 8.30; C7 7.32 9.58 7.24; N8 8.88 8.41 8.82; C9 8.49 7.08 8.42; H10 9.06 12.65 9.14; H11 8.80 12.18 7.46; H12 7.46 12.13 8.63; H13 6.41 10.04 7.65; H14 7.07 8.60 6.86; H15 7.66 10.21 6.42; H16 8.72 6.88 7.36; H17 9.04 6.36 9.01; H18 7.42 6.89 8.58"}, {"state": "AlF₃", "formula": "AlF₃", "bonded_neighbours_Å": {"Al1": "F4 1.63, F3 1.63, F2 1.63"}, "bader_charges_e": {"Al1": 2.6, "F4": -0.87}}]}, "run_times": ["r²SCAN+rVV10 relaxation in our DFT code, with the learned potential PET-MAD choosing the steps, 12 runs (99 to 117 atoms): 34 to 217 s each on 16 vCPUs (AMD EPYC, AMD EPYC 9755, Intel Xeon, Intel Xeon 6975P-C).", "r²SCAN+rVV10 single point in our DFT code, with a search for lower electronic states, 12 runs (99 to 117 atoms): 38 to 114 s each on 16 vCPUs (AMD EPYC, AMD EPYC 9755, Intel Xeon).", "search for low forms with the learned potential PET-MAD and D3(BJ), 5 runs (99 to 117 atoms): 1,961 to 3,803 s each on 16 vCPUs (AMD EPYC).", "search for low forms with the learned potential PET-MAD and D3(BJ) (103 atoms): 2,153 s on 32 vCPUs (Intel Xeon).", "rev-vdW-DF2 single point in our DFT code, with a search for lower electronic states, 4 runs (99 to 117 atoms): 43 to 79 s each on 16 vCPUs (AMD EPYC, AMD EPYC 9755, Intel Xeon).", "RPBE single point in our DFT code, with a search for lower electronic states, 4 runs (99 to 117 atoms): 21 to 48 s each on 16 vCPUs (AMD EPYC, AMD EPYC 9755).", "HSE06-D3(BJ) single point in our DFT code, with a search for lower electronic states, 2 runs (99 to 103 atoms): 13 to 14 s each on one H200.", "ωB97M-V single point in our DFT code, with a search for lower electronic states, 2 runs (99 to 103 atoms): 22 to 26 s each on one H200.", "HSE06-D3(BJ) single point in our DFT code, with a search for lower electronic states (117 atoms): 20 s on one H100.", "ωB97M-V single point in our DFT code, with a search for lower electronic states (117 atoms): 28 s on one H100.", "search for a molecule's low forms with the learned potential OrbMol-v2, 4 runs (2 to 18 atoms): 16 to 80 s each on 8 vCPUs (AMD EPYC).", "r²SCAN+rVV10 relaxation of a molecule in our DFT code, with the learned potential OrbMol-v2 choosing the steps, 5 runs (2 to 18 atoms): 12 to 102 s each on 16 vCPUs (AMD EPYC, Intel Xeon).", "r²SCAN+rVV10 single point of a molecule in our DFT code, with a search for lower electronic states, 4 runs (2 to 16 atoms): 29 to 47 s each on 8 vCPUs (AMD EPYC).", "rev-vdW-DF2 single point of a molecule in our DFT code, with a search for lower electronic states, 3 runs (2 to 16 atoms): 18 to 47 s each on 8 vCPUs (AMD EPYC).", "RPBE single point of a molecule in our DFT code, with a search for lower electronic states, 3 runs (2 to 16 atoms): 9 to 29 s each on 8 vCPUs (AMD EPYC).", "HSE06-D3(BJ) single point of a molecule in our DFT code, with a search for lower electronic states, 2 runs (16 to 18 atoms): 27 to 95 s each on 16 vCPUs (AMD EPYC, Intel Xeon).", "ωB97M-V single point of a molecule in our DFT code, with a search for lower electronic states, 2 runs (16 to 18 atoms): 129 to 398 s each on 16 vCPUs (AMD EPYC, Intel Xeon).", "HSE06-D3(BJ) single point of a molecule in our DFT code, with a search for lower electronic states, 2 runs (2 to 4 atoms): 19 to 20 s each on 8 vCPUs (AMD EPYC).", "ωB97M-V single point of a molecule in our DFT code, with a search for lower electronic states, 2 runs (2 to 4 atoms): 63 to 66 s each on 8 vCPUs (AMD EPYC).", "r²SCAN+rVV10 single point of a molecule in our DFT code, with a search for lower electronic states (18 atoms): 91 s on 16 vCPUs (Intel Xeon).", "rev-vdW-DF2 single point of a molecule in our DFT code, with a search for lower electronic states (18 atoms): 38 s on 16 vCPUs (AMD EPYC).", "RPBE single point of a molecule in our DFT code, with a search for lower electronic states (18 atoms): 30 s on 16 vCPUs (Intel Xeon).", "HSE06-D3(BJ) single point in our DFT code, with a search for lower electronic states (99 atoms): 328 s on 16 vCPUs (Intel Xeon).", "ωB97M-V single point in our DFT code, with a search for lower electronic states (99 atoms): 531 s on 16 vCPUs (Intel Xeon)."]}